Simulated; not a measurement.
{"material": "amorphous In₆₁Si₂₅Ga₁₄ oxide", "family": "amorphous oxide semiconductors", "design": {"base": "In", "second": "Ga", "second_percent": 14, "third": "Si", "third_percent": 25, "fourth": null, "fourth_percent": 0}, "nominal_atomic_percent": {"Ga": 5.33, "In": 23.24, "O": 61.9, "Si": 9.52}, "method": "The learned potential PET-MAD-S 1.6 cooled 6 melts of about 100 atoms (starting temperature 3300 to 4100 K) at 73 to 90 K/ps, with its pressure corrected to DFT's, to 45% of their starting temperature, and then to 300 K in a few ps. r²SCAN+rVV10 then relaxed each glass's atoms and volume at 0 K. Springs kept the hot anions from pairing. So fast a quench leaves more disorder than a real glass has, and the composition may really crystallise or unmix. VASP then calculated the cells in r²SCAN+rVV10 at one k-point, without spin. A cell counts as relaxed if no force is over 0.15 eV/Å. A learned potential proposes how the ions follow a strain or a field, and directions in which it slides are pinned. That can leave one cell's modulus a fifth too high. The moduli are Voigt's averages, an upper bound. Neighbours are counted within 1.32 times the cation's usual distance to its three nearest anions, and their means are over the cations. The mean bond length averages each kind of bond's median. The formation energy is from the elements' crystals and molecules, whose runs had their own cutoff and k-meshes, with no correction. The electrons' responses are plain r²SCAN's. ε∞ is from our DFT code, by perturbation theory on a 3×3×3 mesh, with the cells as VASP had relaxed them. The ions' part of κ is VASP's, with Born charges from a finite field at one k-point. The spectrum is VASP's, of independent electrons on a 3×3×3 mesh, with the empty bands raised by HSE06's shift. Tauc's line is fitted where α is 30,000 to 200,000 per cm, and no gap is given where it ends well below the cells' lowest transitions. The index is at 633 nm, from our DFT code's ε∞, with that spectrum's dispersion.", "check_against_measurements": {"summary": "Against measurements on dense films and bulk glasses of oxides and oxynitrides, this method's mean error, and its root-mean-square error in a change, were: density 1% low and 5% (45 cases); Young's modulus 18% low and 21% (29 cases); index 1% high and 3% (34 cases); dielectric constant κ 3% low and 37% (76 cases); Tauc gap 13% low and 23% (31 cases, and 1 with no value). Over amorphous materials of all sorts, they were 1% high and 2% for 50 bond lengths, and 1% high and 13% for 53 coordination numbers. No formation energy or thermal conductivity was compared. Those cases had ε∞ from VASP's finite field at one k-point, so the index and κ with our DFT code's ε∞ haven't been compared with measurements.", "properties": {"density": {"bar": "met", "least_change_taken_as_resolved": "12%"}, "Young's modulus": {"bar": "missed, with an error in a change of 21% (23% among films), against a bar of 11% and 64% for predicting no change", "least_change_taken_as_resolved": "26%"}, "refractive index": {"bar": "missed, with an error in a change of 4.1% among films, against a bar of 3.5% and 19% for predicting no change", "least_change_taken_as_resolved": "7%"}, "dielectric constant κ": {"bar": "missed, with an error in a change of 37% (45% among films), against a bar of 15% and 90% for predicting no change", "least_change_taken_as_resolved": "57%"}, "mean bond length": {"bar": "missed, with an error in a change of 2.7% among films, against a bar of 2% and 22% for predicting no change", "least_change_taken_as_resolved": "4%"}, "mean coordination number": {"bar": "missed, with an error in a change of 13% (15% among films), against a bar of 10% and 69% for predicting no change", "least_change_taken_as_resolved": "17%"}}}, "density_g_per_cm3": {"mean": 5.577, "standard_error": 0.036, "cells": 6}, "youngs_modulus_gpa": {"mean": 92.311, "standard_error": 5.029, "cells": 6}, "refractive_index": {"mean": 1.945, "standard_error": 0.008, "cells": 4}, "static_dielectric_constant": {"mean": 12.329, "standard_error": 0.536, "cells": 4}, "mean_coordination": {"mean": 5.07, "standard_error": 0.035, "cells": 6}, "mean_bond_length_angstrom": {"mean": 2.016, "standard_error": 0.006, "cells": 6}, "formation_energy_ev_per_atom": {"mean": -2.143, "standard_error": 0.011, "cells": 6}, "reuss_lower_bound_on_youngs_modulus_gpa": 82.064, "neighbours": {"Ga": {"O": {"number": 4.438, "median_distance_angstrom": 1.883}}, "In": {"O": {"number": 5.65, "median_distance_angstrom": 2.15}}, "O": {"Ga": {"number": 0.382, "median_distance_angstrom": 1.883}, "In": {"number": 2.126, "median_distance_angstrom": 2.15}, "Si": {"number": 0.613, "median_distance_angstrom": 1.634}}, "Si": {"O": {"number": 4.0, "median_distance_angstrom": 1.634}}}, "notes_on_the_results": {"remarks": ["HSE06's highest filled and lowest empty levels at Γ, which may be a defect's, lie 3.12, 2.90, 2.78, 3.01 eV apart in the cells. It puts the six levels on each side of the gap 1.15 eV further apart, on average, than r²SCAN does.", "No Tauc gap is given, since the fitted line ends below the cells' lowest transitions.", "The cells' own indices are 1.949, 1.966, 1.928, 1.936, and those cells' mean density is 5.553 g/cm³."]}, "run_times": ["r²SCAN response to a field in our DFT code, 4 runs (97 to 102 atoms): 26 to 33 s each on one H100."]}